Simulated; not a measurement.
{"material": "amorphous In₆₀W₁₈Al₁₁Hf₁₁ oxide", "family": "amorphous oxide semiconductors", "design": {"base": "In", "second": "Hf", "second_percent": 11, "third": "W", "third_percent": 18, "fourth": "Al", "fourth_percent": 11}, "nominal_atomic_percent": {"Al": 3.89, "Hf": 3.89, "In": 21.24, "O": 64.6, "W": 6.37}, "method": "One cell of this glass, which learned potentials quenched from the melt and DFT then relaxed. One cell's values scatter about the glass's. Springs kept the hot anions from pairing. So fast a quench leaves more disorder than a real glass has, and the composition may really crystallise or unmix. VASP then calculated the cells in r²SCAN+rVV10 at one k-point, without spin. A cell counts as relaxed if no force is over 0.15 eV/Å. A learned potential proposes how the ions follow a strain or a field, and directions in which it slides are pinned. That can leave one cell's modulus a fifth too high. The moduli are Voigt's averages, an upper bound. Neighbours are counted within 1.32 times the cation's usual distance to its three nearest anions, and their means are over the cations. The mean bond length averages each kind of bond's median. The formation energy is from the elements' crystals and molecules, whose runs had their own cutoff and k-meshes, with no correction. The electrons' responses are plain r²SCAN's. The spectrum is of independent electrons on a finer mesh, with the empty bands raised by HSE06's shift. Tauc's line is fitted where α is 30,000 to 200,000 per cm, and no gap is given where it ends well below the cells' lowest transitions. The index is at 633 nm, from ε∞ in a finite field, with that spectrum's dispersion.", "check_against_measurements": {"summary": "Against measurements on dense films and bulk glasses of oxides and oxynitrides, this method's mean error, and its root-mean-square error in a change, were: density 1% low and 5% (45 cases); Young's modulus 18% low and 21% (29 cases); index 1% high and 3% (34 cases); dielectric constant κ 3% low and 37% (76 cases); Tauc gap 13% low and 23% (31 cases, and 1 with no value). Over amorphous materials of all sorts, they were 1% high and 2% for 50 bond lengths, and 1% high and 13% for 53 coordination numbers. No formation energy or thermal conductivity was compared.", "properties": {"density": {"bar": "met", "least_change_taken_as_resolved": "12%"}, "Young's modulus": {"bar": "missed, with an error in a change of 21% (23% among films), against a bar of 11% and 64% for predicting no change", "least_change_taken_as_resolved": "26%"}, "refractive index": {"bar": "missed, with an error in a change of 4.1% among films, against a bar of 3.5% and 19% for predicting no change", "least_change_taken_as_resolved": "7%"}, "dielectric constant κ": {"bar": "missed, with an error in a change of 37% (45% among films), against a bar of 15% and 90% for predicting no change", "least_change_taken_as_resolved": "57%"}, "mean bond length": {"bar": "missed, with an error in a change of 2.7% among films, against a bar of 2% and 22% for predicting no change", "least_change_taken_as_resolved": "4%"}, "mean coordination number": {"bar": "missed, with an error in a change of 13% (15% among films), against a bar of 10% and 69% for predicting no change", "least_change_taken_as_resolved": "17%"}}}, "atoms_in_the_cell": {"Al": 4, "Hf": 4, "In": 22, "O": 65, "W": 6}, "density_g_per_cm3": 7.014, "youngs_modulus_gpa": 99.545, "mean_coordination": 5.639, "mean_bond_length_angstrom": 2.069, "formation_energy_ev_per_atom": -2.266, "static_dielectric_constant": 17.233, "refractive_index": 2.057, "tauc_gap_ev": 3.511, "bulk_modulus_gpa": 91.31, "shear_modulus_gpa": 37.755, "electronic_dielectric_constant": 4.046, "hse06_gap_between_levels_at_gamma_ev": 3.372, "failures": [], "structure_from_the_learned_potential": {"cubic_cell_side_angstrom": 10.944, "positions_angstrom": {"Al": [[9.31, 2.068, 5.347], [4.351, 2.987, 9.547], [3.411, 10.581, 7.071], [4.772, 2.544, 6.634]], "Hf": [[1.459, 2.412, 7.587], [7.748, 4.288, 6.624], [0.267, 10.419, 6.467], [2.003, 8.366, 9.679]], "In": [[3.785, 7.98, 1.865], [10.877, 4.748, 5.151], [10.522, 8.182, 3.944], [3.456, 0.241, 10.247], [9.444, 2.023, 8.855], [4.019, 2.86, 1.93], [2.666, 5.651, 7.744], [2.62, 8.138, 4.901], [9.928, 8.286, 0.72], [1.121, 2.876, 0.284], [10.692, 5.114, 9.208], [4.388, 5.773, 10.551], [6.676, 0.125, 2.886], [3.478, 5.023, 4.56], [2.51, 10.847, 2.341], [10.459, 7.303, 7.12], [5.183, 7.712, 7.312], [1.85, 2.118, 4.476], [6.258, 0.869, 8.473], [6.872, 2.356, 0.38], [6.649, 3.651, 3.772], [1.395, 5.744, 1.917]], "O": [[3.862, 7.193, 8.829], [0.037, 0.934, 7.92], [5.369, 7.575, 0.432], [5.724, 7.38, 3.1], [7.457, 9.363, 3.897], [2.647, 1.43, 0.82], [9.341, 1.659, 3.542], [2.861, 10.007, 8.677], [3.431, 4.49, 9.237], [6.761, 7.832, 9.093], [9.343, 6.916, 8.956], [10.931, 4.836, 0.353], [6.62, 5.83, 7.604], [8.541, 3.627, 4.83], [5.144, 1.44, 10.264], [6.713, 8.294, 5.905], [2.927, 9.545, 0.515], [8.061, 9.09, 0.108], [5.527, 2.971, 8.195], [6.026, 3.335, 5.721], [0.266, 3.052, 9.308], [8.681, 7.168, 3.455], [2.041, 0.577, 6.364], [7.802, 1.342, 9.746], [8.559, 4.473, 8.709], [1.11, 6.658, 8.764], [3.705, 6.383, 6.091], [9.403, 8.815, 5.839], [0.986, 4.438, 7.277], [7.367, 10.329, 7.396], [1.646, 4.202, 4.054], [8.862, 6.459, 0.53], [6.125, 2.083, 2.349], [9.999, 9.796, 2.36], [5.77, 10.062, 1.278], [5.011, 3.713, 0.198], [0.11, 2.519, 5.636], [0.762, 0.842, 3.041], [6.877, 5.761, 5.031], [9.429, 0.263, 5.693], [8.205, 0.625, 1.495], [6.637, 5.506, 10.434], [8.703, 3.438, 0.537], [3.504, 9.365, 3.342], [0.362, 8.951, 10.412], [0.673, 8.943, 7.638], [8.557, 2.428, 6.999], [2.411, 4.069, 1.319], [4.75, 0.776, 6.978], [2.699, 6.855, 0.377], [0.653, 6.844, 5.312], [4.772, 4.33, 3.218], [2.84, 6.676, 3.309], [3.501, 1.47, 3.459], [3.866, 9.072, 6.324], [3.133, 3.094, 6.228], [5.531, 9.976, 9.502], [10.62, 1.386, 0.653], [0.989, 9.517, 4.767], [2.864, 1.994, 8.984], [7.038, 0.565, 4.962], [7.526, 4.897, 2.353], [10.273, 4.818, 2.854], [0.279, 7.461, 2.141], [9.405, 5.576, 6.401]], "W": [[7.597, 6.159, 9.122], [6.308, 9.037, 10.816], [7.872, 10.061, 5.725], [7.059, 7.35, 4.217], [9.084, 4.933, 1.492], [9.939, 0.67, 2.166]]}}, "structure_relaxed_by_dft": {"cubic_cell_side_angstrom": 10.914, "positions_angstrom": {"Al": [[9.287, 2.05, 5.368], [4.355, 2.987, 9.523], [3.437, 10.565, 7.025], [4.778, 2.563, 6.625]], "Hf": [[1.472, 2.417, 7.555], [7.721, 4.284, 6.668], [0.305, 10.387, 6.422], [1.998, 8.368, 9.596]], "In": [[3.77, 7.953, 1.855], [10.795, 4.722, 5.087], [10.482, 8.159, 3.884], [3.48, 0.237, 10.217], [9.462, 1.911, 8.876], [3.998, 2.849, 1.938], [2.662, 5.633, 7.719], [2.614, 8.12, 4.877], [9.892, 8.244, 0.635], [1.087, 2.839, 0.297], [10.655, 5.089, 9.158], [4.372, 5.754, 10.548], [6.585, 0.126, 2.922], [3.446, 5.006, 4.551], [2.481, 10.799, 2.32], [10.441, 7.27, 7.079], [5.174, 7.668, 7.279], [1.843, 2.105, 4.451], [6.275, 0.882, 8.445], [6.846, 2.338, 0.41], [6.645, 3.676, 3.774], [1.392, 5.728, 1.891]], "O": [[3.849, 7.196, 8.802], [0.093, 0.878, 7.92], [5.362, 7.556, 0.465], [5.669, 7.35, 3.127], [7.464, 9.336, 3.899], [2.633, 1.413, 0.806], [9.305, 1.636, 3.57], [2.871, 10.005, 8.623], [3.448, 4.486, 9.198], [6.743, 7.825, 9.143], [9.339, 6.939, 8.914], [10.863, 4.84, 0.342], [6.632, 5.857, 7.63], [8.541, 3.622, 4.859], [5.156, 1.45, 10.235], [6.703, 8.272, 5.894], [2.915, 9.494, 0.483], [8.031, 9.125, 0.145], [5.555, 2.984, 8.181], [6.032, 3.349, 5.718], [0.278, 3.025, 9.272], [8.646, 7.143, 3.361], [2.064, 0.585, 6.312], [7.792, 1.313, 9.756], [8.516, 4.481, 8.738], [1.113, 6.635, 8.748], [3.698, 6.383, 6.067], [9.382, 8.761, 5.804], [0.986, 4.423, 7.257], [7.387, 10.283, 7.43], [1.617, 4.176, 4.035], [8.754, 6.433, 0.403], [6.097, 2.098, 2.38], [9.971, 9.767, 2.325], [5.703, 10.058, 1.295], [4.961, 3.695, 0.222], [0.126, 2.474, 5.654], [0.749, 0.888, 2.981], [6.907, 5.75, 5.041], [9.407, 0.247, 5.711], [8.129, 0.627, 1.524], [6.565, 5.45, 10.424], [8.672, 3.41, 0.587], [3.51, 9.348, 3.326], [0.353, 8.979, 10.328], [0.769, 8.882, 7.551], [8.547, 2.408, 7.034], [2.372, 4.032, 1.328], [4.765, 0.799, 6.953], [2.679, 6.82, 0.37], [0.634, 6.815, 5.249], [4.751, 4.323, 3.222], [2.81, 6.658, 3.292], [3.496, 1.434, 3.447], [3.889, 9.059, 6.274], [3.143, 3.12, 6.212], [5.498, 9.97, 9.475], [10.534, 1.36, 0.6], [0.993, 9.51, 4.688], [2.89, 1.989, 8.935], [6.973, 0.541, 5.0], [7.485, 4.921, 2.338], [10.217, 4.809, 2.846], [0.245, 7.423, 2.073], [9.398, 5.521, 6.431]], "W": [[7.601, 6.167, 9.185], [6.278, 9.033, 10.798], [7.855, 10.022, 5.737], [7.048, 7.332, 4.192], [9.042, 4.944, 1.469], [9.876, 0.67, 2.155]]}}, "run_times": ["melt and quench on the learned potential PET-MAD-S 1.6 (with VASP's single points, to correct its pressure), 6 runs (96 to 101 atoms): 2,743 to 3,484 s each on 16 vCPUs (AMD EPYC).", "r²SCAN+rVV10 relaxation in VASP, 6 runs (96 to 101 atoms): 1,017 to 9,132 s each on 16 vCPUs (AMD EPYC, Intel Xeon).", "r²SCAN response to a field in VASP, 4 runs (96 to 101 atoms): 1,482 to 2,402 s each on 16 vCPUs (AMD EPYC).", "r²SCAN+rVV10 force constants in VASP, 4 runs (96 to 101 atoms): 687 to 1,541 s each on 16 vCPUs (AMD EPYC, Intel Xeon).", "r²SCAN+rVV10 elastic constants in VASP, 6 runs (96 to 101 atoms): 1,521 to 2,824 s each on 16 vCPUs (AMD EPYC, Intel Xeon).", "HSE06 levels in VASP, 4 runs (96 to 101 atoms): 233 to 386 s each on 16 vCPUs (AMD EPYC, Intel Xeon).", "r²SCAN optical spectrum in VASP, 4 runs (96 to 101 atoms): 1,301 to 2,868 s each on 16 vCPUs (AMD EPYC, Intel Xeon)."]}